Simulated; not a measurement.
{"material": "amorphous B₂₇N₂₇H₂₄Si₂₂ at 2.616 g/cm³", "nominal_atomic_percent": {"B": 27.0, "H": 24.0, "N": 27.0, "Si": 22.0}, "how_its_cells_were_made": "Learned potentials (NEPs) cooled 6 melts of about 120 atoms (starting temperature 3400 to 3700 K) at 7.5 to 32 K/ps, at the stated density. Of several coolings of each, the amorphous one of lowest energy was annealed by the learned potential PET-MAD. The amorphous ones were 4 from NEP89 and 1 from the NEP fitted to PBEsol. VASP, in r²SCAN+rVV10 without spin, then relaxed each glass's atoms at 0 K. Springs hindered gas molecules from forming while it was hot, and where there is Si they also hinder any O from bonding to C or H. The density is an input. So fast a quench leaves far more dangling bonds than a real film has, and the composition may really crystallise or unmix.", "remarks": ["Some of these results are doubtful; see the notes after them."], "cell": "Number 5 of 5. One cell's values scatter about the glass's.", "atoms_in_the_cell": {"B": 32, "H": 28, "N": 32, "Si": 26}, "structure": {"method": "A learned potential's quench, last relaxed in r²SCAN+rVV10 by our DFT code.", "cubic_cell_side_angstrom": 9.951, "positions_angstrom": {"B": [[2.8, 4.38, 1.52], [3.85, 8.17, 9.31], [6.34, 8.93, 9.52], [2.8, 5.41, 3.33], [4.7, 5.31, 7.12], [2.98, 7.91, 3.43], [7.1, 1.15, 3.03], [2.15, 8.65, 6.37], [3.77, 6.67, 5.34], [5.04, 0.83, 0.77], [7.11, 5.46, 7.14], [2.2, 3.04, 3.37], [3.61, 5.6, 9.38], [8.17, 5.11, 4.11], [8.12, 7.22, 8.56], [9.53, 6.01, 6.7], [5.78, 6.53, 9.09], [3.21, 6.78, 1.43], [3.4, 4.12, 5.36], [2.74, 1.93, 1.14], [7.71, 3.84, 1.29], [7.34, 3.02, 8.82], [9.32, 4.59, 1.25], [2.79, 0.55, 9.11], [2.83, 9.37, 1.36], [4.75, 3.55, 3.27], [4.59, 5.9, 2.1], [5.96, 4.17, 5.3], [0.92, 4.8, 4.93], [4.53, 3.34, 0.25], [2.17, 5.68, 6.96], [6.4, 7.57, 2.5]], "H": [[2.8, 7.67, 6.17], [2.17, 4.8, 7.82], [8.69, 6.39, 9.22], [5.83, 9.0, 7.4], [0.0, 3.76, 1.87], [9.81, 4.02, 3.34], [3.21, 8.88, 4.14], [4.92, 0.13, 1.73], [4.11, 0.76, 4.05], [0.66, 5.86, 8.68], [7.21, 1.88, 0.65], [3.58, 3.18, 7.94], [4.2, 2.47, 3.07], [3.03, 3.25, 6.09], [6.38, 7.33, 7.36], [3.63, 8.19, 8.12], [6.91, 4.7, 0.85], [2.23, 6.69, 7.6], [8.04, 6.11, 4.77], [4.93, 1.84, 7.69], [6.89, 4.14, 8.74], [5.76, 8.52, 2.17], [7.01, 0.48, 2.05], [7.71, 7.58, 0.9], [5.57, 3.77, 9.89], [0.99, 2.5, 5.38], [6.3, 5.93, 0.05], [2.87, 1.48, 6.26]], "N": [[3.21, 9.41, 9.95], [6.86, 6.66, 7.97], [3.51, 5.45, 6.2], [9.66, 9.36, 1.42], [3.0, 6.86, 9.85], [4.01, 4.64, 2.52], [5.99, 0.42, 9.69], [7.82, 7.34, 1.92], [4.3, 2.09, 0.82], [5.34, 7.93, 9.51], [2.3, 0.68, 1.99], [9.27, 0.81, 9.01], [7.78, 8.49, 9.3], [4.64, 5.72, 8.44], [9.59, 4.4, 4.28], [2.13, 5.69, 2.0], [2.17, 3.11, 1.95], [2.89, 8.12, 2.07], [7.23, 3.88, 4.55], [3.12, 6.66, 4.06], [4.9, 7.57, 5.56], [2.24, 1.73, 9.67], [8.48, 5.09, 6.9], [5.97, 4.9, 6.53], [2.21, 4.31, 4.25], [0.89, 5.58, 6.12], [9.14, 7.39, 7.15], [4.73, 3.85, 4.73], [5.91, 6.21, 2.44], [7.78, 2.67, 0.33], [0.65, 8.43, 9.05], [3.34, 4.3, 0.09]], "Si": [[0.56, 8.55, 7.34], [2.69, 1.17, 3.73], [3.03, 0.27, 7.15], [9.52, 2.09, 0.15], [9.42, 9.02, 4.39], [9.26, 9.25, 9.73], [6.29, 0.34, 4.62], [6.23, 1.48, 8.3], [2.32, 3.24, 8.76], [1.22, 6.95, 9.58], [8.69, 2.99, 5.18], [7.48, 0.61, 6.57], [0.48, 6.13, 1.62], [9.39, 8.0, 2.42], [8.83, 3.46, 7.46], [6.35, 7.86, 4.65], [4.88, 9.18, 6.27], [8.09, 8.32, 6.03], [9.62, 0.74, 7.32], [0.42, 0.92, 1.92], [1.03, 2.53, 6.88], [6.66, 3.08, 2.94], [0.24, 4.07, 9.41], [1.64, 9.4, 4.73], [7.59, 5.54, 2.25], [8.96, 1.21, 3.74]]}}, "density": {"method": "It's an input.", "g_per_cm3": 2.62}, "pressure": {"method": "The static pressure at that density, in r²SCAN+rVV10 by our DFT code.", "known_error": "It was within 1.5 GPa of VASP's in 19 films. It depends on the quench, and isn't a prediction of a deposited film's stress.", "caution": "Some of these results are doubtful; see the notes after them.", "gpa": 12.0, "notes_on_the_results": {"caution": ["At this density the quenched network is strongly compressed, so the values below aren't those of a film that is free of stress."]}}, "thermal_conductivity": {"method": "Calculated by the harmonic theory of Allen and Feldman, in r²SCAN+rVV10 without spin, by our plane-wave PAW DFT code. That relaxed the cell's atoms again at its volume, to 0.003 eV/Å, and found its force constants by perturbation theory, at 500 eV and the k-point (¼, ¼, ¼). They were interpolated to 4×4×4 wavevectors. The long-ranged forces of the Born charges are left out in this cell, where the filled and empty levels at that k-point, which may be a defect's, lie within 0.5 eV, and the levels there are smeared by 0.05 eV. A mode's diffusivity sums its couplings to the others by the heat flux, and we gave that sum's delta function a Gaussian's standard deviation of 2 meV, which is four spacings of the lower half of the modes. The modes have Bose–Einstein statistics, and the structure is frozen at every temperature. Anharmonicity, the long free paths of sound waves, any electrons' heat and a film's interfaces are left out.", "known_error": "It failed its check, and can read far too low. For 17 films of silicon nitride, silicon and carbon at room temperature, it gave a median 0.7 of the measured value, and 0.4 to 1.0 for eight in ten. It told them apart no better than one constant does. Hydrogenated silicon came out at a third of the measured value, and a bulk diamond-like carbon at under a tenth. Three carbon films read 0.8 to 1.5 at room temperature, and 0.4 to 0.9 at 100 K.", "cautions": ["Some of these results are doubtful; see the notes after them."], "at_300_k_w_per_m_k": 1.02, "along_x_y_and_z_at_300_k_w_per_m_k": [1.07, 1.05, 0.964], "by_temperature_w_per_m_k": {"100 K": 0.405, "150 K": 0.619, "200 K": 0.789, "250 K": 0.922, "300 K": 1.02, "400 K": 1.17, "500 K": 1.26, "600 K": 1.31}, "notes_on_the_results": {"cautions": ["In this cell, halving or doubling the Gaussian changes the value at 100 K by 14%."]}}, "notes_on_the_results": {"remarks": ["1 of the 6 melts ended with crystallites or stacked layers, and is left out."]}, "run_times": ["r²SCAN+rVV10 relaxation, perturbation theory and Allen–Feldman sums in our DFT code (118 atoms): 490 s on 16 vCPUs (AMD EPYC)."]}